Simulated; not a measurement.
{"formula": "Ca2CeThN4", "space_group": "P2/m", "property": "relaxed structure and formation energy", "method": {"name": "r²SCAN", "program": "our DFT code", "known_error": "On compounds other than oxides and halides in our tests, it missed measured formation enthalpies by 0.06 eV per atom and volumes by 1.6% on average. Its competing phases and elements may have used any of our builds. Put on one zero, their energies agreed within 0.13 meV per atom in nine of ten, but about one magnetic run in fifty ended in another state."}, "notes": ["A learned potential took the relaxation's first steps, and DFT finished it. No distortion of lower symmetry was looked for, except any that an order of spins or orbitals brings, so the crystal may be unstable against one.", "The values with spin–orbit coupling rest on a further run, with no atom moved. All the others leave it out. In our tests on ThN and ThTe, the coupling raised the formation energy by 0.01 eV per atom in our DFT code, but by 0.06 and 0.03 in VASP.", "The hull is built from a list of measured and predicted phases of these elements, in the same method. Most of those were relaxed by a learned potential and then loosely by DFT, which in a few left the potential's cell as it was.", "In our tests the cohesive energies of Th to Cm missed by up to 1 eV per atom.", "A label such as Ca1 counts that element's sites, in the structure's order.", "Through its 6 N, Ca1 shares edges with 6 Ca, 4 Ce and 2 Th, and corners with 6 Th. Through its 6 N, Ca2 shares edges with 6 Ca, 2 Ce and 4 Th, and corners with 6 Ce. Through its 6 N, Ce shares edges with 6 Ca, 2 Ce and 4 Th, and corners with 6 Ca. Through its 6 N, Th shares edges with 6 Ca, 4 Ce and 2 Th, and corners with 6 Ca.", "The formation energy is relative to fcc Ca, fcc Ce, fcc Th and N₂ molecules.", "Our list of phases has no other structure of this formula, so none was compared.", "Thorium has no stable isotope, so this crystal is radioactive.", "The gap in r²SCAN is typically 20 to 30% too narrow, by our tests.", "With spin–orbit coupling a gap in r²SCAN is usually too narrow, so it needn't be nearer the real one than the gap without."], "structure": {"cell": {"a": 6.116, "b": 3.617, "c": 6.26, "beta": 109.93}, "sites": [["Ca", "1a", 0, 0, 0], ["Ca", "1f", 0, 0.5, 0.5], ["Ce", "1e", 0.5, 0.5, 0], ["Th", "1g", 0.5, 0, 0.5], ["N", "2m", 0.2773, 0, 0.7627], ["N", "2n", 0.2756, 0.5, 0.2546]], "relaxed_in": "r²SCAN", "before_relaxation": {"source": "a calculated one from the Alexandria database", "space_group": "P2/m", "cell": {"a": 6.142, "b": 3.63, "c": 6.285, "beta": 109.98}, "sites": [["Ca", "1a", 0, 0, 0], ["Ca", "1f", 0, 0.5, 0.5], ["Ce", "1e", 0.5, 0.5, 0], ["Th", "1g", 0.5, 0, 0.5], ["N", "2m", 0.2788, 0, 0.7633], ["N", "2n", 0.2768, 0.5, 0.2558]]}}, "values": {"formation_energy_eV_per_atom": -1.57, "energy_above_hull_meV_per_atom": 12, "cohesive_energy_eV_per_atom": 5.72, "band_gap_eV": 1.38, "gap_is_direct": false, "least_direct_gap_eV": 1.6, "density_g_per_cm3": 6.48, "volume_Å3_per_atom": 16.27, "magnetic_order": "none", "formation_energy_with_spin_orbit_eV_per_atom": -1.574, "band_gap_with_spin_orbit_eV": 1.11, "least_direct_gap_with_spin_orbit_eV": 1.29, "dimensions_of_bonding": 3, "is_polar": false, "nearest_neighbours_Å": {"Ce–N": 2.43, "Th–N": 2.47, "Ca–N": 2.61}, "neighbours": {"Ca1": "6 N at 2.61 Å [CaN₆ octahedron, angles 86 to 94°]", "Ca2": "6 N at 2.64 Å [CaN₆ octahedron, angles 87 to 93°]", "Ce": "6 N (2 at 2.43 and 4 at 2.44 Å), 6 Ca at 3.55 Å, 4 Th at 3.61 Å and 2 Ce at 3.62 Å [CeN₆ octahedron, angles 84 to 96°]", "Th": "6 N at 2.47 Å, 6 Ca at 3.55 Å, 4 Ce at 3.61 Å and 2 Th at 3.62 Å [ThN₆ octahedron, angles 84 to 96°]", "N1": "2 Ce at 2.44 Å, 1 Th at 2.47 Å and 3 Ca (1 at 2.61 and 2 at 2.64 Å)", "N2": "1 Ce at 2.43 Å, 2 Th at 2.47 Å and 3 Ca (2 at 2.61 and 1 at 2.64 Å)"}, "shortest_distances_of_other_pairs_Å": {"Ca–Ca": 3.61}, "lowest_mixture_of_other_formulas": [{"formula": "CaCeN2", "space_group": "R-3m", "share_of_atoms": 0.5, "formation_energy_eV_per_atom": -1.522, "structure_is_by_analogy": true}, {"formula": "CaThN2", "space_group": "I4_1/amd", "share_of_atoms": 0.5, "formation_energy_eV_per_atom": -1.642, "structure_is_from": "OQMD"}], "energy_above_that_mixture_meV_per_atom": 12}, "notes_on_the_results": {"notes": ["No moments survive from a start with parallel spins.", "The band gap is indirect, from the zone-boundary point k = (0.5, 0.5, −0.5) to the zone-boundary point k = (0.5, 0, −0.5). The least direct gap lies at the zone-boundary point k = (0.5, 0.5, −0.5). Here k is in the reciprocal axes of the conventional cell."]}, "run_times": {"relaxation_and_ground_state": ["The learned potential PET-MAD, first guess at the structure, which DFT may not use (8 atoms): 13 s on 4 vCPUs (AMD EPYC).", "Our DFT code, r²SCAN single point, 3 runs (8 atoms): from 5 s (48 k-points) to 9 s (300 k-points) on 4 vCPUs (AMD EPYC), summing to 20 s.", "Our DFT code, r²SCAN relaxation (8 atoms, 80 k-points, 6 steps): 7 s on 4 vCPUs (AMD EPYC).", "Our DFT code, r²SCAN single point with band energies, 2 runs (8 atoms, 80 k-points): 5 s (bands at 20 k-points) and 24 s (bands at 139 k-points) on 4 vCPUs.", "Our DFT code, r²SCAN+SOC single point with band energies (8 atoms, 48 k-points, bands at 12 k-points): 9 s on 4 vCPUs (AMD EPYC).", "Our DFT code, r²SCAN+SOC single point with band energies (8 atoms, 48 k-points, with a search for the band edges over many further k-points): 15 s on 16 vCPUs (Intel Xeon).", "Together these used 9.2 vCPU-minutes."]}}